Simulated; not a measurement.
{"title": "Selective deposition: Ru(EtCp)₂ [bis(ethylcyclopentadienyl)ruthenium] on a layer of the inhibitor SiMe₃(NMe₂) [(dimethylamino)trimethylsilane] on amorphous TiO₂ with 4.1 OH per nm²", "layer": {"each_molecule_binds_by": "SiMe₃(NMe₂) + H* → SiC₃H₉* + C₂H₇N", "molecules_in_the_full_cell": 5, "molecules_per_nm2": 3.4, "note": "The layer is taken as given here, whether or not it would form and last at a process's temperature."}, "notation": "A star marks what is bound to the surface, and an inhibitor's group is written as its formula in square brackets.", "series": [{"series": "Selective deposition: Ru(EtCp)₂ [bis(ethylcyclopentadienyl)ruthenium] on a layer of SiMe₃(NMe₂) [(dimethylamino)trimethylsilane] on each surface", "what_changes": "the surface"}, {"series": "Selective deposition: each precursor on a layer of SiMe₃(NMe₂) [(dimethylamino)trimethylsilane] on amorphous TiO₂ with 4.1 OH per nm²", "what_changes": "the precursor"}, {"series": "Selective deposition: Ru(EtCp)₂ [bis(ethylcyclopentadienyl)ruthenium] on a layer of each inhibitor on amorphous TiO₂ with 4.1 OH per nm²", "what_changes": "the inhibitor"}], "method": {"slab": "The slab is a free film of fixed area, which a learned potential quenched from the melt and r²SCAN+rVV10 relaxed. Its lower part is held, and its back is bare. r²SCAN+rVV10 chose the places of three split water molecules on top, and found none of the potential's annealed forms lower. Learned potentials proposed the layer's packing. For this record DFT relaxed all but the 47 held atoms of the slab's 177 (Ti₃₆Si₅C₁₅H₄₆O₇₅), in a periodic cell of 13.00 by 13.00 Å at 120° (1.46 nm²) that is 32.5 Å high. Those atoms and that height are the full layer's.", "dft": "Plane-wave PAW DFT, with a cutoff of 540 eV (around which the plane waves fade out), the Γ point alone, Gaussian smearing of 0.01 eV and a dipole correction. Each gas is one molecule in a box, at the same cutoff. Structures were converged on r²SCAN+rVV10's own forces, to 0.05 eV/Å, or at worst 0.1, unless a doubt says otherwise, by our optimiser, in which a learned potential only chooses the next point. Each energy is then a single point with a search for lower electronic states, magnetic ones included. The values in HSE06-D3(BJ), optB88-vdW, rev-vdW-DF2 and ωB97M-V are such single points on r²SCAN+rVV10's structures, and not those methods' own minima or saddles.", "search": "The structures were proposed by the potential PET-MAD (PET-MAD-S 1.6, learned from r²SCAN without spin), with D3(BJ) added. For binding, the whole precursor was dropped on the layer from up to 26 starts, and the lowest were briefly annealed with the layer. A reaction's own start counts as bound too, unless the potential's way in to it has a hump that would hinder it. A lower start behind such a hump is noted, or listed as a reaction if it binds by over 1.8 eV. Each search's energies count from the lowest, in DFT, of a few forms of the layer alone, among them any lower one that it had itself made. These reactions were searched, unless a note says otherwise: the sort that is fastest on the clean face and up to two others, at the roomiest places that the layer leaves, and the likeliest of a few sorts of attack on the inhibitor. For each, the precursor was lowered into the layer from up to 26 starts, held with its bonds half made, and annealed. The lowest structures were climbed to saddles, or scanned along those bonds. Where the top was low, the precursor was also drawn back out by stages, to look for a higher point on its way in. DFT then converged the best path's top and its products, but didn't follow the path between them. A saddle has a negative curvature in DFT along the reacting bonds, and may have soft unstable motions besides. Where none was reached, the top is a structure that springs held, without the springs' energy, which can lie above or below the true saddle. Where the way in has a top too, the values are for the one whose free energy at 500 K is estimated to be higher, and each rate takes whichever is higher by its own method and temperature. A second learned potential also annealed some of the best structures, and its structure is used where DFT found that clearly lower. A lower pose or path, or another reaction altogether, may exist.", "states": "All of these are r²SCAN+rVV10's, unless a key names another method. An atom's number is its place in the cell, and a bonded neighbour is any atom within about 1.3 times the sum of the covalent radii, which at a saddle can be a mere contact. Energies count from the surface before the step, with any arriving gas far away. A slab's gap and edges are those of the whole thin slab at its k-points, surface states and underside included, so they aren't the material's own. The dipole is the whole cell's, and is positive where its positive end is on top. The room above a site is the mean distance to the inhibitors' nearest heavy atom from points 1.5, 3 and 4.5 Å above it, each counted up to 6 Å. Positions are those of the precursor and the atoms that hold it, with the vacuum along +z.", "rates": "Rates are by transition-state theory, from each named method's energies on r²SCAN+rVV10's structures, with a value for each temperature. The spread is the range of the methods' logarithms. rev-vdW-DF2 and optB88-vdW are close kin, so their agreement shows little. Gases are ideal, with their translation, rigid rotation, symmetry number and spin. Estimated vibrations come from a rule of ours, which turns a gas's rigid motions into soft vibrations and is fitted to calculated ones, so their prefactors are only typical ones. On 919 calculated states, most of them outside that fit, it misses the free energy's thermal part by 12% on average (about 13-fold in a rate at 280 °C), and by far more with bulky ligands, so it's shifted to match a like calculated state where there is one. For a bulky precursor that is bonded or reacting on an insulator's layer, that shift instead comes from fits of ours to how tightly its structure is held, made on about 4,000 calculated states. With each face left out in turn, they miss those states' thermal part by 5% on average (about threefold in a rate at 250 °C). They're less sure in the most crowded states, and at a top that is no saddle. Every site is taken to cover 0.2 nm², to match the calculated one, to ignore its neighbours and to trap each molecule that strikes it while it's empty. Desorption follows from that by detailed balance. “At once” marks a constant over kT/h, about 10¹³ s⁻¹, where this theory fails and no spread is given. A reaction's rate is how fast an unreacted site is converted for good, if that were its only reaction. A product can fall back until its by-product leaves, or until a further step uses it up, which is assumed to take a second. Only the time that a site spends unreacted is counted, so a rate can exceed that step's. The rate includes the wait for a molecule, so it can't exceed the collisions, and methods that all reach that limit may still differ on the barrier. Tunnelling, other conformers and a weakly bound molecule's free gliding are left out, so the spread isn't the whole error. These are single steps on an ideal face, and not rates of growth."}, "known_errors": ["A second check judged r²SCAN+rVV10's mean errors by pass marks that we fixed beforehand. Its measurements are mostly of small molecules, and its desorptions mostly of weakly bound ones, near 200 K. The 55 free-energy barriers to desorption from metals were 22% off, mostly too high, which passes, but is no better than guessing one value for all (rev-vdW-DF2 was 30% off, mostly too low, and misses). Without Au and Ag r²SCAN+rVV10's error is 32%, which would miss. The 31 on bare oxides and graphite were 18% off, which passes (rev-vdW-DF2 was 29% off, and misses). The 20 prefactors of desorption were 1.5 decades off, mostly too high, which only just passes, but is no better than guessing one value for all. The 16 free-energy barriers to a first reaction on metals were 26% off, mostly too low, which misses (rev-vdW-DF2 was 26% off, mostly too low, and misses). The 14 free-energy barriers to a layer's decomposition on metals were 51% off, mostly too high, which misses, and is no better than guessing one value for all (rev-vdW-DF2 was 50% off, and misses). The worst was four times too high, in a perfect layer that left its fragments no free site, and 3 more layers gave no value. The 10 chances that a precursor reacts at a collision were 4.2 decades off, too high in 8, which misses, and is no better than guessing one value for all (rev-vdW-DF2 was 4.0 decades off, too high in 8, and misses). About half of those references are our estimates from the dose that saturates a face, whereas the calculation is for its best site. The 12 chances that H₂ or CH₄ reacts at a collision with a metal were 1.6 decades off, too high in 12, which passes (rev-vdW-DF2 was 1.0 decades off, too high in 10, and passes). The 43 full layers' densities were 27% off, which misses. On metals the outcome was right for 42 of 43 molecules that react on heating, and 18 of 27 that leave whole, which misses. Another 5 of its slowest cases hadn't ended. No rate was checked for a precursor of Mo, Ru or Hf, on a native oxide, or for any precursor on a layer.", "The layer is one packing in a small periodic cell, on an ideal slab, and a missing molecule repeats in every cell. A real layer has a range of gaps, and boundaries and dirt, and can spread aside to make room. A co-reactant can also change it, as by hydrolysing a silane's remaining ligands. So these numbers don't say whether a real film grows. No barrier in a layer has been checked against a measurement.", "Forty cases on layers were searched again, from another seed and with twice the effort. In r²SCAN+rVV10, 76 bound states moved by 0.06 eV on average (5% of the binding), and three were lower by 0.2 to 0.9 eV. 126 reactions' tops moved by 0.15 eV (13% of their mean distance from the gas's level): 12 were lower by 0.2 to 1.3 eV, and 14 higher by 0.2 to 1.0. Both searches share their potentials and their rules for sites, and can miss the same path.", "Outside the rates, energies are electronic ones, extrapolated to no smearing, with no zero-point, thermal or entropy terms and no spin–orbit coupling. They hold for this slab and coverage, and the slab's size wasn't varied for this case.", "These are calculated steps on ideal slabs, and no forecast of whether or where a film grows, even where the methods agree. A rule that we built on such steps called 22 of 50 published cases of selective deposition rightly (44%), where always saying “no selectivity” gets 25."], "doubts": ["Some of these results are doubtful; see the notes after them."], "on_the_full_layer": {"the_layer_alone": {"room_above_the_roomiest_site_Å": 2.7, "gap_eV": {"r²SCAN+rVV10": 3.03, "HSE06-D3(BJ)": 4.16}, "band_edges_from_the_vacuum_eV": {"r²SCAN+rVV10": {"highest_filled": -6.63, "lowest_empty": -3.6}, "HSE06-D3(BJ)": {"highest_filled": -7.3, "lowest_empty": -3.14}}, "dipole_e_Å": 1.07}, "binding": {"value": {"quantity": "adsorption energy of the whole precursor, which is negative where it binds", "eV": {"r²SCAN+rVV10": -0.74, "HSE06-D3(BJ)": -0.78, "optB88-vdW": -0.97, "rev-vdW-DF2": -0.66, "ωB97M-V": -0.86}, "agreement": "The slab's 5 methods with dispersion agree on the sign, and span 0.31 eV, or 42% of r²SCAN+rVV10's value."}, "shortest_distances_Å": {"its H to an inhibitor's H": 2.22}, "height_of_its_Ru_above_the_undisturbed_layer's_highest_heavy_atom_Å": 0.9, "bader_charge_of_the_bound_molecule_e": 0.0}, "reactions": [{"sort": "an attack across the Si–O bond that anchors the inhibitor", "equation": "O–[C₃H₉Si]* + Ru(EtCp)₂ → O–Ru(EtCp)* + [C₃H₉Si]EtCp", "outcome": "DFT converged a saddle, which in the learned potential leads from the whole precursor to the products.", "doubts": ["Its way in between the inhibitors wasn't followed all the way from the gas, and may have a higher point."], "values": [{"quantity": "energy of the saddle, from the layer and the gas apart", "eV": {"r²SCAN+rVV10": 3.33, "HSE06-D3(BJ)": 3.65, "optB88-vdW": 3.0, "rev-vdW-DF2": 3.44, "ωB97M-V": 3.42}, "agreement": "The slab's 5 methods with dispersion agree on the sign, and span 0.65 eV, or 20% of r²SCAN+rVV10's value."}, {"quantity": "barrier, from the bound precursor to the saddle", "eV": {"r²SCAN+rVV10": 4.07, "HSE06-D3(BJ)": 4.43, "optB88-vdW": 3.97, "rev-vdW-DF2": 4.1, "ωB97M-V": 4.28}, "agreement": "The slab's 5 methods with dispersion span 0.46 eV, or 11% of r²SCAN+rVV10's value."}, {"quantity": "reaction energy with all the products on the surface, from the layer and the gas apart", "eV": {"r²SCAN+rVV10": 2.52, "HSE06-D3(BJ)": 2.81, "optB88-vdW": 2.13, "rev-vdW-DF2": 2.58, "ωB97M-V": 2.65}, "agreement": "The slab's 5 methods with dispersion agree on the sign, and span 0.68 eV, or 27% of r²SCAN+rVV10's value."}, {"quantity": "reaction energy with its last product in the gas, from the layer and the gas apart", "eV": {"r²SCAN+rVV10": 3.53, "HSE06-D3(BJ)": 3.69, "optB88-vdW": 3.32, "rev-vdW-DF2": 3.42, "ωB97M-V": 3.76}, "agreement": "The slab's 5 methods with dispersion agree on the sign, and span 0.44 eV, or 12% of r²SCAN+rVV10's value."}], "states": [{"state": "the reaction's top", "energy_eV": 3.33, "lengths_Å": {"Si152–C179": 1.99, "Ru178–O110": 2.26, "Si152–O110": 2.16, "Ru178–C179": 2.74, "Ru178–C180": 2.27, "Ru178–C183": 2.14, "Ru178–C184": 2.27, "Ru178–C185": 2.5}, "height_of_its_Ru_above_the_undisturbed_layer's_highest_heavy_atom_Å": -0.7, "bader_charges_e": {"O110": -1.21, "Si152": 2.9, "Ru178": 0.84, "C179": -0.48}, "gap_eV": {"r²SCAN+rVV10": 1.41, "HSE06-D3(BJ)": 2.45}, "dipole_e_Å": 1.53}, {"state": "the products on the surface", "energy_eV": 2.52, "lengths_Å": {"Si152–C179": 1.89, "Ru178–O110": 2.15, "Si152–O110": 3.46, "Ru178–C179": 2.81, "Ru178–C180": 2.26, "Ru178–C183": 2.13, "Ru178–C184": 2.15, "Ru178–C185": 2.26}, "height_of_its_Ru_above_the_undisturbed_layer's_highest_heavy_atom_Å": -0.6, "bonded_neighbours_Å": {"O110": "Ti49 1.74, Ru178 2.15", "Si152": "C157 1.87, C153 1.88, C161 1.89, C179 1.89"}, "bader_charges_e": {"O110": -1.07, "Si152": 2.92, "Ru178": 0.91, "C179": -0.62}, "gap_eV": {"r²SCAN+rVV10": 1.64, "HSE06-D3(BJ)": 2.67}, "dipole_e_Å": 1.8}, {"state": "the surface without what leaves", "energy_eV": 3.53, "lengths_Å": {"Ru178–O110": 1.88}, "height_of_its_Ru_above_the_undisturbed_layer's_highest_heavy_atom_Å": -1.3, "bonded_neighbours_Å": {"O110": "Ti49 1.81, Ru178 1.88"}, "bader_charges_e": {"O110": -1.09, "Ru178": 0.73}, "gap_eV": {"r²SCAN+rVV10": 1.48, "HSE06-D3(BJ)": 2.56}, "dipole_e_Å": 1.45}]}], "not_searched": ["The layer leaves no site for exchange of its EtCp with the face's O–H.", "The clean face's reaction Ru(EtCp)₂ → Ru(EtCp)* + EtCp* wasn't searched here."], "rates": {"celsius": [150, 250, 350], "gas_pressure_Pa": 10, "log10_collisions_with_a_site_per_second": [4.2, 4.1, 4.1], "the_whole_molecule": {"vibrations": "estimated", "entropy_of_adsorption_J_per_mol_K_at_250_C_and_1_bar": -198, "desorption": {"log10_prefactor_per_second_at_250_C": 18.2, "arrhenius_activation_energy_eV_at_250_C": {"r²SCAN+rVV10": 0.63, "rev-vdW-DF2": 0.54, "optB88-vdW": 0.86, "HSE06-D3(BJ)": 0.66, "ωB97M-V": 0.75}, "log10_rate_constant_per_second": {"r²SCAN+rVV10": [10.7, 12.2, "at once"], "rev-vdW-DF2": [11.7, 13.0, "at once"], "optB88-vdW": [8.0, 10.0, 11.3], "HSE06-D3(BJ)": [10.3, 11.8, 12.9], "ωB97M-V": [9.3, 11.0, 12.2], "spread": [3.7, 3.0, null]}}, "log10_share_of_sites_taken_if_it_did_not_react": {"r²SCAN+rVV10": [-6.6, -8.1, -9.1], "rev-vdW-DF2": [-7.6, -8.9, -9.7], "optB88-vdW": [-3.9, -5.9, -7.2], "HSE06-D3(BJ)": [-6.1, -7.7, -8.8], "ωB97M-V": [-5.1, -6.9, -8.1], "spread": [3.7, 3.0, 2.5]}}, "reactions": [{"equation": "O–[C₃H₉Si]* + Ru(EtCp)₂ → O–Ru(EtCp)* + [C₃H₉Si]EtCp, where the inhibitor's group is in square brackets", "vibrations": "estimated", "over_its_transition_state_from_the_bound_molecule": {"log10_prefactor_per_second_at_250_C": 11.6, "arrhenius_activation_energy_eV_at_250_C": {"r²SCAN+rVV10": 4.05, "rev-vdW-DF2": 4.08, "optB88-vdW": 3.95, "HSE06-D3(BJ)": 4.41, "ωB97M-V": 4.25}, "log10_rate_constant_per_second": {"r²SCAN+rVV10": [-36.6, -27.4, -21.1], "rev-vdW-DF2": [-36.9, -27.7, -21.4], "optB88-vdW": [-35.4, -26.4, -20.3], "HSE06-D3(BJ)": [-40.9, -30.9, -24.0], "ωB97M-V": [-39.0, -29.4, -22.8], "spread": [5.5, 4.5, 3.7]}}, "log10_reverse_rate_constant_per_second": {"r²SCAN+rVV10": [3.2, 5.0, 6.3], "rev-vdW-DF2": [2.7, 4.6, 5.9], "optB88-vdW": [2.6, 4.6, 5.9], "HSE06-D3(BJ)": [2.9, 4.8, 6.0], "ωB97M-V": [3.8, 5.5, 6.7], "spread": [1.2, 0.9, 0.8]}, "desorption_of_its_by_product": {"log10_prefactor_per_second_at_250_C": 18.9, "arrhenius_activation_energy_eV_at_250_C": {"r²SCAN+rVV10": 0.91, "rev-vdW-DF2": 0.73, "optB88-vdW": 1.08, "HSE06-D3(BJ)": 0.77, "ωB97M-V": 1.01}, "log10_rate_constant_per_second": {"r²SCAN+rVV10": [8.0, 10.1, 11.5], "rev-vdW-DF2": [10.2, 11.8, 13.0], "optB88-vdW": [6.0, 8.5, 10.1], "HSE06-D3(BJ)": [9.7, 11.4, 12.6], "ωB97M-V": [6.8, 9.1, 10.7], "spread": [4.2, 3.3, 2.9]}}, "log10_chance_that_a_colliding_molecule_reacts_before_it_leaves": {"r²SCAN+rVV10": [-47.4, -39.6, -34.3], "rev-vdW-DF2": [-48.7, -40.7, -35.2], "optB88-vdW": [-43.4, -36.4, -31.6], "HSE06-D3(BJ)": [-51.2, -42.7, -36.9], "ωB97M-V": [-48.3, -40.4, -35.0], "spread": [7.8, 6.3, 5.3]}, "log10_rate_per_site_per_second": {"r²SCAN+rVV10": [-43.2, -35.5, -30.2], "rev-vdW-DF2": [-44.5, -36.5, -31.1], "optB88-vdW": [-39.2, -32.3, -27.5], "HSE06-D3(BJ)": [-47.0, -38.6, -32.8], "ωB97M-V": [-44.2, -36.3, -30.9], "spread": [7.8, 6.3, 5.3]}}]}}, "notes_on_the_results": {"doubts": ["This is one patch of 1.5 nm² of one glass, whose sites differ from each other and from other patches'. It has a hollow about 5 Å deep."]}, "run_times": ["annealing of the layer with the learned potential PET-MAD and D3(BJ), 2 runs (165 to 177 atoms): 490 to 636 s each on 16 vCPUs (AMD EPYC).", "search for the precursor's poses on the layer with the learned potential PET-MAD and D3(BJ), 2 runs (198 to 210 atoms): 1,238 to 1,282 s each on 16 vCPUs (AMD EPYC).", "search for the precursor's reaction in the layer with the learned potential PET-MAD and D3(BJ), 3 runs (198 to 210 atoms): 3,120 to 3,917 s each on 16 vCPUs (Intel Xeon).", "r²SCAN+rVV10 relaxation of a molecule in the DFT code, with the learned potential PET-MAD choosing the steps, 2 runs (33 atoms): 48 to 336 s each on 16 vCPUs (AMD EPYC).", "r²SCAN+rVV10 single point of a molecule in the DFT code, with a search for lower electronic states (33 atoms): 36 s on 16 vCPUs (AMD EPYC).", "r²SCAN+rVV10 relaxation, with the learned potential PET-MAD choosing the steps, 19 runs (165 to 210 atoms): 39 to 329 s each on 16 vCPUs (AMD EPYC, Intel Xeon).", "anneals by molecular dynamics, and relaxations with a learned potential, and not DFT, 5 runs (198 to 210 atoms): 126 to 177 s each on one shared H100.", "r²SCAN+rVV10 single point, with a search for lower electronic states, 13 runs (165 to 210 atoms): 208 to 450 s each on 16 vCPUs (AMD EPYC, Intel Xeon).", "r²SCAN+rVV10 search for a saddle in the DFT code, with the learned potential PET-MAD choosing the steps, 4 runs (198 to 210 atoms): 214 to 465 s each on 16 vCPUs (AMD EPYC).", "r²SCAN+rVV10 relaxation of a molecule in the DFT code, with the learned potential PET-MAD choosing the steps, 3 runs (17 to 29 atoms): 26 to 85 s each on 8 vCPUs (AMD EPYC, Intel Xeon).", "r²SCAN+rVV10 single point of a molecule in the DFT code, with a search for lower electronic states, 3 runs (17 to 29 atoms): 52 to 89 s each on 8 vCPUs (AMD EPYC, Intel Xeon).", "rev-vdW-DF2 single point, with a search for lower electronic states, 2 runs (165 to 177 atoms): 91 s each on 16 vCPUs (AMD EPYC).", "optB88-vdW single point, with a search for lower electronic states, 2 runs (165 to 177 atoms): 108 to 115 s each on 16 vCPUs (AMD EPYC).", "HSE06-D3(BJ) single point, with a search for lower electronic states, 2 runs (165 to 177 atoms): 22 to 26 s each on one H200.", "ωB97M-V single point, with a search for lower electronic states (177 atoms): 49 s on one H200.", "rev-vdW-DF2 single point of a molecule in the DFT code, with a search for lower electronic states (33 atoms): 32 s on 16 vCPUs (AMD EPYC).", "optB88-vdW single point of a molecule in the DFT code, with a search for lower electronic states (33 atoms): 22 s on 16 vCPUs (AMD EPYC).", "HSE06-D3(BJ) single point of a molecule in the DFT code, with a search for lower electronic states, 3 runs (29 to 33 atoms): 10 to 17 s each on one H200.", "ωB97M-V single point of a molecule in the DFT code, with a search for lower electronic states, 2 runs (29 to 33 atoms): 18 to 20 s each on one H200.", "rev-vdW-DF2 single point of a molecule in the DFT code, with a search for lower electronic states, 3 runs (17 to 29 atoms): 24 to 85 s each on 8 vCPUs (AMD EPYC, Intel Xeon).", "optB88-vdW single point of a molecule in the DFT code, with a search for lower electronic states, 3 runs (17 to 29 atoms): 18 to 79 s each on 8 vCPUs (AMD EPYC, Intel Xeon).", "rev-vdW-DF2 single points on 4 structures in the DFT code, with a search for lower electronic states (210 atoms): 454 s on 16 vCPUs (AMD EPYC).", "optB88-vdW single points on 4 structures in the DFT code, with a search for lower electronic states (210 atoms): 447 s on 16 vCPUs (AMD EPYC).", "HSE06-D3(BJ) single points on 4 structures in the DFT code, with a search for lower electronic states (210 atoms): 98 s on one H200.", "ωB97M-V single points on 4 structures in the DFT code, with a search for lower electronic states (210 atoms): 272 s on one H200.", "HSE06-D3(BJ) single point of a molecule in the DFT code, with a search for lower electronic states (17 atoms): 34 s on 8 vCPUs (AMD EPYC).", "rev-vdW-DF2 single points on 7 structures in the DFT code, with a search for lower electronic states (198 atoms): 720 s on 16 vCPUs (AMD EPYC).", "optB88-vdW single points on 7 structures in the DFT code, with a search for lower electronic states (198 atoms): 738 s on 16 vCPUs (AMD EPYC).", "HSE06-D3(BJ) single points on 7 structures in the DFT code, with a search for lower electronic states (198 atoms): 181 s on one H200."]}